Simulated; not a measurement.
{"formula": "SrAg2(CO3)2", "space_group": "P-3", "property": "orbital make-up of the electronic states", "method": {"name": "r²SCAN+rVV10, with Löwdin's projections of the states", "program": "our DFT code", "known_error": "In our tests on 61 crystals, our DFT code and VASP agreed within 0.05 eV on a centre and 1 point on a share nine times in ten, but another choice of orbitals often changes a share by 10 to 60% of itself, and typically moves a centre by 0.1 eV, or by 0.3 for an early metal's d and 0.7 for a metal's p."}, "notes": ["Our DFT code projects the states on free atoms' orbitals, made orthogonal by Löwdin's method, and our own script averages over energy, so counts and shares are approximate.", "A shell's centre is the mean energy of the middle 80% of its filled states, over all its element's atoms, and its marks are the means around their 10% and 90% points. Its count includes its share of the bonds, so a formally empty shell has one too.", "What a shell has below the lowest energy that is counted, as in the 2s bands of N, O and F, is left out, so its count can be short.", "Energies are from the valence-band top, and states are counted down to −12 eV. A shell may have gaps between its marks, so its centre is a mean and needn't be a level. Weight in a distant band can pull a mark far out, and the centre too.", "The shares of the highest filled and the lowest empty state are means over any states that are degenerate with them. Those within 0.3 eV can differ, since a flatter band nearby can outweigh that state.", "The empty d shell of Sr is projected on for the shares, and not for the counts.", "The d shell of Sr is wide enough to take in part of the neighbours' states, so its weight in the filled states can be too high.", "The remaining notes are on the crystal's structure and ground state.", "r²SCAN+rVV10 puts Cu's and Ag's filled d levels too high, so such a compound's gap is typically 0.8 to 1.5 eV too narrow, and can close."], "caution": "Some of these results are doubtful; see the notes after them.", "structure": {"cell": {"a": 5.446, "c": 5.938}, "sites": [["Ag", "2d", "1/3", "2/3", 0.2873], ["Sr", "1a", 0, 0, 0], ["C", "2d", "1/3", "2/3", 0.7571], ["O", "6g", 0.118, 0.4136, 0.7572]], "relaxed_in": "r²SCAN+rVV10", "starting_structure": "a calculated one from the Alexandria database"}, "values": {"filled_shells": {"Ag 4d": {"electrons_per_atom": 9.9, "centre_eV": -1.74, "lower_mark_eV": -3.2, "upper_mark_eV": -0.7}, "C 2p": {"electrons_per_atom": 1.4, "centre_eV": -6.65, "lower_mark_eV": -7.0, "upper_mark_eV": -5.9}, "O 2p": {"electrons_per_atom": 4.8, "centre_eV": -3.76, "lower_mark_eV": -7.6, "upper_mark_eV": -0.8}}, "shares_within_0.3_eV_of_the_valence_band_top_percent": {"O 2p": 59, "Ag 4d": 38, "Sr 4d": 1, "the rest": 2}, "shares_within_0.3_eV_of_the_conduction_band_bottom_percent": {"O 2p": 8, "Ag 4d": 3, "C 2p": 1, "the rest": 88}, "shares_of_the_highest_filled_state_percent": {"O 2p": 61, "Ag 4d": 37, "the rest": 2}, "shares_of_the_lowest_empty_state_percent": {"O 2p": 7, "Ag 4d": 4, "the rest": 89}}, "ground_state": {"method": "r²SCAN+rVV10", "program": "our DFT code", "energy_above_hull_meV_per_atom": 102, "magnetic_order": "none"}, "notes_on_the_results": {"notes": ["The rest of the states lies in shells that aren't named, such as most elements' outer s, or in no orbital, as between the atoms. At the conduction-band bottom it is so large that the named shells are a poor description. Most metals' empty p shells aren't projected on, so their neighbours' counts and shares take in part of that weight."]}, "run_times": {"this_property": ["Our DFT code, r²SCAN+rVV10 single point with density of states, 2 runs (11 atoms, 180 k-points, 1,440-point k-mesh for the density of states): 15 to 18 s each on 16 vCPUs (AMD EPYC).", "Of these, the runs added for the analysis of the shells (methods run: r²SCAN+rVV10) used 4.8 vCPU-minutes.", "Of these, the runs added for the analysis of the band edges (methods run: r²SCAN+rVV10) used 4.0 vCPU-minutes.", "A calculation may also rest on runs that weren't added for it."]}}